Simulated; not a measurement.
{"formula": "CoRuAs6", "space_group": "C2/m", "property": "plasma frequency and Fermi velocity", "method": {"name": "r²SCAN", "program": "The DFT code and BoltzTraP2 26.3.1", "known_error": "In our tests on 28 metals, its plasma frequencies missed the measured ones by 13% in the median and were mostly too high, most of all in the magnets Fe and FeSn, at 1.7 and 2.6 times the measured."}, "notes": ["BoltzTraP2 interpolated the bands from 1403 irreducible k-points. The sums over the Fermi surface are at 300 K, without spin–orbit coupling. The plasma frequency is Drude's, unscreened. All electrons are taken to have one mean free path λ, which isn't calculated. Correlations that make electrons heavier are left out.", "The remaining notes are on the crystal's structure and ground state.", "r²SCAN puts the magnetic metals Cr, Fe and Co too low in energy beside many of their compounds, so one that has been made can seem unstable, most of all where that element is among its competing phases."], "structure": {"cell": {"a": 11.767, "b": 8.34, "c": 8.364, "beta": 134.6}, "sites": [["Co", "4e", 0.25, 0.25, 0], ["Ru", "4f", 0.25, 0.25, 0.5], ["As", "4i", 0.1476, 0, 0.2939], ["As", "4i", 0.1597, 0, 0.0085], ["As", "8j", 0.0062, 0.3512, 0.8535], ["As", "8j", 0.1485, 0.1533, 0.6546]], "relaxed_in": "r²SCAN", "starting_structure": "a calculated one from the Alexandria database"}, "values": {"plasma_frequency_eV": 1.75, "rms_fermi_velocity_1e5_m_per_s": 2.2, "resistivity_times_mean_free_path_1e-16_ohm_m2": 41.2, "lowest_plasma_frequency_eV": 1.46, "highest_plasma_frequency_eV": 1.96, "resistivity_times_mean_free_path_along_best_axis_1e-16_ohm_m2": 35.7, "resistivity_times_mean_free_path_along_worst_axis_1e-16_ohm_m2": 56.9}, "ground_state": {"method": "r²SCAN", "program": "dft", "energy_above_hull_meV_per_atom": 64, "magnetic_order": "none"}, "notes_on_the_results": {"notes": ["The plasma frequency is 1.96 eV along b, 1.81 at 4° from a and 1.46 at 4° from the normal to the ab plane, with a root mean square of 1.75. On their own k-mesh, these sums have 0.44 states per eV and atom at the Fermi level.", "The resistivity times λ is 35.7 × 10⁻¹⁶ Ω m² along b, 36.8 at 8° from a and 56.9 at 8° from the normal to the ab plane, with a harmonic mean of 41.2."]}, "run_times": {"this_property": ["r²SCAN single point with band energies, 8 runs (16 atoms, 180 k-points): from 27 s (bands at 78 k-points) to 2.1 min (bands at 320 k-points) on 16 vCPUs, summing to 10 min.", "BoltzTraP2, band interpolation and Boltzmann transport, 4 runs (16 atoms, 6 bands): from 3 s (78 irreducible k-points) to 8 s (1,403 irreducible k-points) on 4 vCPUs (Intel Xeon), summing to 18 s.", "Together these used 2.8 vCPU-hours."]}}